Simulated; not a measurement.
{"formula": "PtRhO4", "space_group": "I4_1md", "property": "magnetic ordering temperature, exchange couplings and magnons", "method": {"name": "r²SCAN linear response, with a classical Monte Carlo", "program": "The DFT code and UppASD 6.0.2"}, "notes": ["These values belong to the calculated collinear order, which may well not be the real one, and another order would have others.", "The spins are turned slightly, with all the electrons free to relax, and the energy is mapped on E = −Σ J e·e over pairs of unit vectors, so a positive J favours parallel spins.", "The model leaves out anisotropy, which can hold a collinear order against a small gain.", "The Curie–Weiss temperature is much rougher than an ordering temperature, and can have the wrong sign where couplings compete.", "A coupling's neighbours are the number of such pairs that an atom of its first site has, on average.", "An element's sites are numbered as they come in the structure.", "The values leave out spin–orbit coupling.", "The remaining notes are on the crystal's structure and ground state.", "Without a U, r²SCAN can turn an insulating oxide or halide with moments into a metal.", "The magnetic orders were compared without spin–orbit coupling, which is strong on Rh, and can change which is lowest.", "r²SCAN can give a metal moments that are too large, or that the real one lacks, and can choose the wrong order."], "caution": "Some of these results are doubtful; see the notes after them.", "structure": {"cell": {"a": 6.384, "c": 6.258}, "sites": [["Pt", "4a", 0, 0, 0], ["Rh", "4a", 0, 0, 0.4955], ["O", "8b", 0, 0.3062, 0.4987], ["O", "8b", 0, 0.3089, 0.9974]], "relaxed_in": "r²SCAN", "starting_structure": "a calculated one from the Alexandria database"}, "values": {"curie_temperature_K": null, "mean_field_temperature_K": null, "curie_weiss_temperature_K": 108, "model_keeps_the_order": false, "magnon_bandwidth_meV": null, "mean_spins_with_what_they_induce_μB": {"Rh": 0.84}, "chief_couplings": [{"pair": "Rh–Rh", "distance_Å": 3.55, "neighbours": 4, "J_meV": 8.4}, {"pair": "Rh–Rh", "distance_Å": 5.49, "neighbours": 8, "J_meV": -0.6}, {"pair": "Rh–Rh", "distance_Å": 5.68, "neighbours": 4, "J_meV": 1.5}, {"pair": "Rh–Rh", "distance_Å": 6.26, "neighbours": 2, "J_meV": -2.6}, {"pair": "Rh–Rh", "distance_Å": 8.54, "neighbours": 8, "J_meV": 0.2}, {"pair": "Rh–Rh", "distance_Å": 8.94, "neighbours": 8, "J_meV": -0.5}]}, "ground_state": {"method": "r²SCAN", "program": "dft", "energy_above_hull_meV_per_atom": 11, "magnetic_order": "ferromagnetic", "kind_of_order_is_decided_in_this_method": false}, "notes_on_the_results": {"notes": ["An oxide or a halide without a gap is often a false metal, whose couplings can be far from the real crystal's.", "In this calculation it is a metal. The moment on O1 (0.13 μB) counts as induced, and not as a spin. Induced moments are by Hirshfeld's partitioning.", "All of one atom's couplings add up to: Rh +27.9 meV. The model fades them out between 12 and 24 Å, and each sum is of the faded ones, though the chief couplings are given whole.", "Cooled in UppASD, the model ends in a spiral with a period of about 16 Å, 0.89 meV per spin below this order. That gain is 6.0% of the cooled state's energy. In that state the Rh–Rh pairs at 5.68 Å that are parallel in this order have a mean cosine of −0.31, and the Rh–Rh pairs at 6.26 Å that are parallel in this order have a mean cosine of −0.81.", "In a classical Monte Carlo (UppASD) the cooled state orders at 56 K, against 113 K in mean field. Since that state isn't the collinear order that was calculated, neither of its temperatures is given as a value. Couplings from small turns may not hold so far from the calculated order, so they suggest only that turning some spins would lower it. Moments this small change their size as they turn, which the model leaves out, so the temperatures may be wrong by a factor of two or more.", "The response is on a k-mesh of 729 points, with a smearing of 0.1 eV.", "A metal's distant couplings converge slowly. In our test on 142 metals of up to 16 atoms, by the force theorem, a k-mesh 1.5 times as fine, with the couplings faded out by 36 Å, changed the mean-field temperature by a median 1%. It changed those stiffnesses and magnon speeds that we would give as values by a median 3%, and one in ten by over 14%, and it reversed the order's stability against small turns in 9 of the metals.", "The remaining notes are on the crystal's structure and ground state.", "The magnetic order is undecided, since the lowest states are too close to rank with confidence."]}, "run_times": {"this_property": ["r²SCAN single point (12 atoms, 5×5×5 k-mesh, spin-polarised, light settings): 11 s on 4 vCPUs (Intel Xeon).", "r²SCAN single point with exchange couplings (12 atoms, 9×9×9 k-mesh, spin-polarised): 8.0 min on 8 vCPUs (Intel Xeon).", "UppASD, classical Heisenberg Monte Carlo temperature scan with the model's ground state (2 spins and 914 couplings per cell, supercells of some thousands of spins): 4.7 min on 2 vCPUs (AMD EPYC).", "Together these used 74 vCPU-minutes."]}}